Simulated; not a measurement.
{"material": "amorphous SiO₂/largely crystalline HfO₂ with an oxide layer of 75% Ce and 25% Ac", "family": "dipole layers between amorphous silica and largely crystalline hafnia", "design": {"dopant": "Ac", "codopant": "Ce", "share": 75}, "added_cations_1e14_per_cm2": {"Ac": 1.81, "Ce": 5.44}, "method": "Learned potentials made this structure. NEP89 quenched the two films, and PET-MAD relaxed them, and then, with every mass set to 25 u, melted the middle of the stack at 5000 K, held it at 3200 K for 4.5 ps, cooled it to 1400 K in 9 ps and then to 100 K, and relaxed it. r²SCAN at 500 eV (PAW, Γ point, dipole correction) then relaxed it for up to 12 steps, towards 0.12 eV/Å. Atoms tagged 0 stayed where the potentials put them, and those tagged 2 moved as one body. The undoped stacks' and crystalline oxides' values were calculated beforehand in the DFT code, with the same PAW files. A threshold shift is the vacuum step of a blank, which is the same stack with a layer of HfO₂, less this stack's.", "check_against_measurements": "This method missed its check: for six elements, differences between mean shifts were 0.32 V off, where 0.25 was allowed and predicting no change gives 0.44. That supports a large change's direction, and not its size. The other quantities are unchecked. No measured shift was compared for Ac. No measured shift was compared for Ce.", "limits": "There is no silicon channel, gate metal or fixed charge, and the layer was put at the interface by hand. The potentials have no explicit long-range electrostatics. PET-MAD's energies favour large dipoles more than r²SCAN's do, so it probably exaggerates differences between layers. The slab's free faces can set its gap. The melt's height is fixed by an assumed volume for each oxide, which the added thickness mostly repeats.", "note": "This is one small glass. Its step scatters from glass to glass by 0.6 to 1.2 V, depending on the layer, so only the mean of many is a prediction. A state's shares are as the DFT code divides it among the atoms, and another division would give other shares.", "zero_of_the_shifts": "The blank only adds HfO₂ to HfO₂, which should shift nothing, yet its vacuum step lies 0.26 ± 0.05 V from that of the stack with no layer, for an unknown cause. So the zero of these shifts is unsure by about that much, and those from the blank were mostly more negative than the measured ones.", "threshold_shift_of_all_cells_V": {"mean": -0.595, "standard_error": 0.069, "cells": 121, "mean_from_the_stack_with_no_layer": -0.328}, "r2SCAN": {"vacuum_step_hafnia_less_silica_eV": -1.741, "slab_gap_eV": 1.283, "highest_filled_state_shares": {"O": 0.92, "Si": 0.0, "Hf": 0.0, "Ce": 0.02, "Ac": 0.06}, "lowest_empty_state_shares": {"O": 0.03, "Si": 0.0, "Hf": 0.0, "Ce": 0.97, "Ac": 0.0}, "threshold_shift_V": 0.066, "largest_force_left_eV_per_angstrom": 0.107, "dopants": {"Ac": {"effective_coordination_number": 4.79, "oxygen_bond_angstrom": 2.548, "share_of_its_oxygens_on_Si": 0.5, "share_of_its_oxygens_on_Hf": 0.58}, "Ce": {"effective_coordination_number": 5.0, "oxygen_bond_angstrom": 2.244, "share_of_its_oxygens_on_Si": 0.59, "share_of_its_oxygens_on_Hf": 0.48}}, "Si_O_Si_bridges": 36, "oxygens_on_one_Si": 24, "O_O_bonds": 0}, "structure_from_the_learned_potentials": {"cell_angstrom": [10.5, 10.5, 30.0], "elements": "O O O Si O O O Si Si Si O O O O Si O O O O O O O O O O Si Si O O O Si Si O Si O O Si O O O Si Si Si O Si O O Si O O O O O O O O Si O Si O O Si Si O Si O Si Si O Si O O O Hf O O Hf O O Hf O O O Hf O O Hf Hf Hf O O Hf Hf O O O Hf Hf O O O O O O O Hf O Hf Hf Hf O O O O O O O Hf O O Hf O O Hf O Hf O O O Hf Hf O Hf O O O O O O O O Hf Hf O O O Ce Ce O Ac O O Ce Ce Ce Ce O Ac O O O O O O O O O", "tags": "10011101101011011000001010011010111000100000101001110010001011000011011122122111111212222111221121222212211112121222111122112111111121211222212111111111111111111111111", "positions_angstrom": [[1.604, 6.75, 16.086], [8.244, 7.063, 5.287], [1.873, 1.411, 7.106], [4.758, 0.428, 15.322], [3.417, 3.704, 10.968], [2.25, 6.11, 10.278], [1.326, 9.439, 7.376], [5.605, 4.732, 9.272], [10.16, 2.803, 9.727], [7.905, 9.722, 8.583], [1.773, 1.848, 15.56], [9.821, 8.393, 6.565], [7.294, 10.22, 18.049], [3.159, 1.235, 11.314], [4.308, 3.884, 6.496], [8.23, 7.72, 18.876], [7.044, 9.76, 9.92], [9.495, 9.501, 8.912], [7.973, 9.884, 5.372], [5.726, 4.216, 5.772], [7.394, 2.097, 5.64], [3.8, 10.243, 7.601], [1.936, 0.616, 18.28], [7.485, 3.846, 7.689], [6.99, 5.674, 9.112], [7.238, 3.66, 6.076], [0.405, 1.994, 6.856], [1.283, 2.748, 10.0], [6.155, 3.466, 10.151], [1.698, 5.361, 7.842], [9.878, 5.002, 14.429], [2.68, 9.256, 8.223], [3.769, 9.896, 16.137], [3.277, 10.082, 11.193], [9.262, 2.163, 10.89], [7.784, 0.582, 7.702], [1.443, 4.853, 6.312], [3.001, 4.612, 5.801], [7.201, 8.848, 12.434], [8.394, 4.509, 5.297], [8.338, 4.94, 8.547], [3.43, 1.327, 7.496], [1.965, 6.646, 8.782], [0.536, 7.417, 8.838], [7.504, 8.667, 17.697], [4.382, 4.26, 8.1], [9.415, 4.301, 9.576], [0.031, 8.687, 7.968], [7.431, 8.528, 7.544], [2.567, 9.686, 9.779], [4.829, 9.655, 11.309], [3.493, 5.592, 12.626], [0.649, 3.451, 6.219], [0.347, 5.81, 5.508], [6.311, 7.084, 14.967], [4.195, 2.248, 6.408], [9.213, 5.822, 5.824], [9.158, 5.789, 7.45], [0.674, 2.24, 14.383], [9.852, 1.128, 5.976], [6.714, 0.939, 11.965], [0.688, 10.278, 17.693], [8.248, 0.815, 6.148], [3.086, 7.684, 8.163], [8.273, 8.459, 6.129], [10.147, 2.132, 8.251], [3.455, 5.364, 11.053], [2.842, 2.387, 10.206], [3.798, 1.894, 8.968], [6.461, 9.899, 11.447], [2.267, 9.486, 12.292], [4.78, 5.751, 10.234], [9.165, 1.089, 22.437], [5.242, 9.925, 23.138], [10.201, 5.79, 20.77], [3.968, 2.783, 24.335], [5.441, 6.246, 22.825], [3.343, 7.682, 18.373], [9.495, 7.91, 22.04], [0.646, 4.312, 19.656], [7.738, 1.772, 19.948], [0.87, 0.064, 20.626], [0.232, 8.888, 18.38], [2.861, 7.808, 24.082], [3.42, 4.167, 15.013], [1.073, 4.459, 22.642], [5.335, 2.712, 22.795], [7.795, 1.046, 23.973], [0.404, 6.455, 22.625], [3.358, 7.966, 14.408], [2.688, 2.979, 19.942], [9.613, 1.098, 19.877], [2.621, 4.462, 23.944], [3.422, 9.763, 24.53], [8.8, 3.798, 22.11], [7.221, 6.821, 21.751], [0.003, 2.657, 22.902], [2.59, 0.932, 20.226], [6.041, 8.194, 23.627], [6.89, 6.033, 24.322], [3.828, 4.366, 22.299], [6.356, 4.431, 22.418], [2.475, 5.572, 19.82], [8.755, 9.567, 23.935], [1.167, 8.403, 23.172], [10.081, 7.701, 19.906], [9.149, 9.758, 20.528], [4.812, 8.057, 15.94], [7.684, 3.748, 20.363], [8.016, 7.667, 23.496], [3.935, 0.586, 13.9], [9.164, 2.716, 24.455], [0.83, 5.492, 13.891], [1.49, 2.792, 24.507], [1.592, 6.217, 24.386], [1.145, 0.8, 22.967], [6.065, 8.979, 20.657], [6.519, 7.117, 19.906], [0.34, 6.425, 18.331], [5.511, 2.844, 20.679], [10.253, 9.896, 22.374], [3.895, 7.836, 22.424], [0.792, 9.61, 16.228], [4.224, 4.351, 20.073], [6.179, 0.103, 24.713], [2.565, 5.946, 17.731], [4.052, 6.25, 16.215], [1.352, 7.75, 20.855], [1.477, 4.065, 17.755], [3.226, 7.815, 20.336], [2.673, 6.007, 14.44], [3.638, 9.779, 20.417], [7.927, 4.359, 23.82], [4.763, 6.367, 20.675], [6.458, 0.984, 22.408], [4.146, 4.389, 18.026], [9.254, 3.772, 19.185], [6.689, 2.798, 24.303], [9.32, 6.092, 23.832], [3.845, 0.986, 22.459], [4.046, 6.074, 24.344], [10.367, 7.53, 16.564], [2.721, 1.182, 24.106], [6.568, 5.111, 19.429], [10.075, 3.395, 14.778], [9.392, 5.921, 15.726], [2.987, 2.542, 17.265], [5.914, 0.431, 19.757], [8.45, 8.557, 16.396], [6.068, 4.469, 15.718], [10.093, 8.173, 14.402], [6.055, 7.903, 17.727], [8.169, 7.61, 13.971], [7.382, 2.923, 11.791], [1.94, 9.74, 14.333], [3.725, 2.79, 13.382], [5.86, 3.411, 13.371], [8.345, 0.901, 15.818], [6.146, 10.096, 15.289], [1.612, 2.693, 13.142], [4.317, 1.277, 18.798], [7.494, 2.868, 16.221], [9.945, 0.842, 17.88], [0.316, 2.542, 20.791], [4.782, 1.958, 15.888], [8.607, 5.254, 13.422], [10.363, 0.861, 14.194]]}, "structure_after_r2SCAN": {"cell_angstrom": [10.5, 10.5, 30.0], "elements": "O O O Si O O O Si Si Si O O O O Si O O O O O O O O O O Si Si O O O Si Si O Si O O Si O O O Si Si Si O Si O O Si O O O O O O O O Si O Si O O Si Si O Si O Si Si O Si O O O Hf O O Hf O O Hf O O O Hf O O Hf Hf Hf O O Hf Hf O O O Hf Hf O O O O O O O Hf O Hf Hf Hf O O O O O O O Hf O O Hf O O Hf O Hf O O O Hf Hf O Hf O O O O O O O O Hf Hf O O O Ce Ce O Ac O O Ce Ce Ce Ce O Ac O O O O O O O O O", "tags": "10011101101011011000001010011010111000100000101001110010001011000011011122122111111212222111221121222212211112121222111122112111111121211222212111111111111111111111111", "positions_angstrom": [[1.26, 6.506, 15.957], [8.244, 7.063, 5.287], [1.873, 1.411, 7.106], [4.389, 0.199, 15.213], [3.383, 3.637, 10.96], [2.251, 6.075, 10.266], [1.326, 9.439, 7.376], [5.602, 4.696, 9.291], [10.13, 2.804, 9.724], [7.905, 9.722, 8.583], [1.407, 1.585, 15.45], [9.821, 8.393, 6.565], [6.929, 9.966, 17.898], [3.086, 1.177, 11.292], [4.308, 3.884, 6.496], [7.858, 7.477, 18.73], [7.022, 9.775, 9.913], [9.495, 9.501, 8.912], [7.973, 9.884, 5.372], [5.726, 4.216, 5.772], [7.394, 2.097, 5.64], [3.8, 10.243, 7.601], [1.545, 0.391, 18.152], [7.485, 3.846, 7.689], [6.991, 5.645, 9.156], [7.238, 3.66, 6.076], [0.405, 1.994, 6.856], [1.249, 2.718, 10.001], [6.142, 3.423, 10.159], [1.698, 5.361, 7.842], [9.598, 4.703, 14.22], [2.68, 9.256, 8.223], [3.378, 9.695, 16.023], [3.208, 10.029, 11.188], [9.199, 2.204, 10.89], [7.784, 0.582, 7.702], [1.443, 4.853, 6.312], [3.001, 4.612, 5.801], [7.068, 8.733, 12.376], [8.394, 4.509, 5.297], [8.338, 4.94, 8.547], [3.43, 1.327, 7.496], [1.965, 6.646, 8.782], [0.536, 7.417, 8.838], [7.142, 8.413, 17.543], [4.382, 4.26, 8.1], [9.439, 4.315, 9.552], [0.031, 8.687, 7.968], [7.431, 8.528, 7.544], [2.519, 9.695, 9.756], [4.769, 9.628, 11.271], [3.37, 5.468, 12.631], [0.649, 3.451, 6.219], [0.347, 5.81, 5.508], [5.997, 6.863, 14.8], [4.195, 2.248, 6.408], [9.213, 5.822, 5.824], [9.158, 5.789, 7.45], [0.428, 1.984, 14.181], [9.852, 1.128, 5.976], [6.69, 0.855, 12.052], [0.314, 10.023, 17.558], [8.248, 0.815, 6.148], [3.086, 7.684, 8.163], [8.273, 8.459, 6.129], [10.147, 2.132, 8.251], [3.42, 5.288, 11.051], [2.799, 2.34, 10.184], [3.798, 1.894, 8.968], [6.398, 9.867, 11.428], [2.152, 9.345, 12.19], [4.782, 5.684, 10.298], [8.799, 0.834, 22.279], [4.875, 9.671, 22.98], [9.829, 5.531, 20.615], [3.601, 2.528, 24.177], [5.074, 5.991, 22.667], [2.955, 7.458, 18.255], [9.133, 7.654, 21.885], [0.294, 4.066, 19.5], [7.338, 1.514, 19.836], [0.455, -0.209, 20.476], [-0.089, 8.609, 18.234], [2.495, 7.554, 23.923], [3.075, 3.93, 14.979], [0.707, 4.204, 22.484], [4.968, 2.458, 22.637], [7.429, 0.791, 23.815], [0.037, 6.2, 22.467], [2.995, 7.76, 14.298], [2.333, 2.747, 19.759], [9.215, 0.851, 19.737], [2.255, 4.207, 23.786], [3.056, 9.509, 24.372], [8.436, 3.531, 21.95], [6.85, 6.581, 21.581], [-0.364, 2.402, 22.744], [2.142, 0.719, 20.107], [5.674, 7.94, 23.468], [6.523, 5.779, 24.164], [3.461, 4.111, 22.141], [5.989, 4.177, 22.26], [2.108, 5.324, 19.681], [8.389, 9.312, 23.777], [0.8, 8.149, 23.014], [9.711, 7.451, 19.757], [8.745, 9.505, 20.378], [4.482, 7.874, 15.742], [7.309, 3.499, 20.217], [7.65, 7.413, 23.338], [3.636, 0.378, 13.77], [8.797, 2.461, 24.296], [0.562, 5.203, 13.748], [1.124, 2.537, 24.349], [1.225, 5.962, 24.228], [0.779, 0.545, 22.808], [5.593, 8.721, 20.519], [6.131, 6.883, 19.747], [-0.063, 6.149, 18.174], [5.137, 2.595, 20.52], [9.886, 9.641, 22.215], [3.528, 7.581, 22.265], [0.378, 9.386, 16.074], [3.848, 4.109, 19.934], [5.812, -0.152, 24.554], [2.239, 5.724, 17.595], [3.734, 6.06, 16.094], [0.983, 7.5, 20.697], [1.134, 3.828, 17.611], [2.859, 7.608, 20.208], [2.381, 5.77, 14.354], [3.209, 9.583, 20.252], [7.561, 4.105, 23.662], [4.396, 6.114, 20.514], [6.092, 0.73, 22.25], [3.808, 4.172, 17.886], [8.905, 3.444, 19.078], [6.322, 2.544, 24.145], [8.953, 5.837, 23.674], [3.478, 0.732, 22.301], [3.68, 5.819, 24.186], [10.017, 7.258, 16.42], [2.354, 0.927, 23.948], [6.234, 4.877, 19.25], [9.736, 3.072, 14.526], [9.046, 5.626, 15.489], [2.638, 2.303, 17.121], [5.53, 0.2, 19.583], [8.089, 8.255, 16.243], [5.758, 4.254, 15.846], [9.789, 7.898, 14.256], [5.684, 7.665, 17.574], [7.864, 7.305, 13.807], [7.321, 2.92, 11.872], [1.562, 9.54, 14.18], [3.569, 2.614, 13.33], [5.675, 3.278, 13.358], [8.017, 0.607, 15.622], [5.749, 9.814, 15.19], [1.435, 2.496, 13.032], [3.962, 1.063, 18.617], [7.177, 2.555, 16.172], [9.55, 0.551, 17.753], [0.023, 2.25, 20.638], [4.435, 1.74, 15.747], [8.378, 4.892, 13.135], [10.197, 0.564, 13.904]]}, "run_times": ["melt and quench of 2 cells with the learned potential PET-MAD, 64 runs (167 atoms): 2,176 to 5,663 s each on 4 vCPUs (AMD EPYC, Intel Xeon).", "r²SCAN relaxation, 126 runs (167 atoms): 623 to 8,731 s each on 16 vCPUs (AMD EPYC, Intel Xeon).", "HSE06 single point, 4 runs (167 atoms): 1,169 to 1,828 s each on 16 vCPUs (AMD EPYC, Intel Xeon).", "r²SCAN relaxation, with no result as it passed its time limit: 21,604 s on 16 vCPUs (Intel Xeon)."]}